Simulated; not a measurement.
{"formula": "HfTiNb3", "space_group": "Cmcm", "property": "relaxed structure and formation energy", "method": {"name": "r²SCAN", "program": "dft", "known_error": "On alloys and other crystals with few anions or none in our tests, it missed measured formation enthalpies by 0.05 eV per atom and volumes by 1.5% on average. Its competing phases and elements may have used any of our builds. Put on one zero, their energies agreed within 0.13 meV per atom in nine of ten, but about one magnetic run in fifty ended in another state."}, "notes": ["A learned potential took the relaxation's first steps, and DFT finished it. No distortion of lower symmetry was looked for, except any that an order of spins or orbitals brings, so the crystal may be unstable against one.", "The values with spin–orbit coupling rest on a further run, with no atom moved and the spins started along c. All the others leave it out.", "The hull is built from a list of measured and predicted phases of these elements, in the same method. Most of those were relaxed by a learned potential and then loosely by DFT, which in a few left the potential's cell as it was.", "In our tests the cohesive energies of 22 transition metals missed by 0.4 eV per atom on average, and a compound carries its elements' errors in proportion.", "The states at the Fermi level are averaged over about 0.1 eV.", "A label such as Nb1 counts that element's sites, in the structure's order.", "The formation energy is relative to hcp Hf, ω-Ti (lower in r²SCAN than its usual form) and bcc Nb.", "Our list of phases has no other structure of this formula, so none was compared.", "r²SCAN can give a metal moments that are too large, or that the real one lacks, and can choose the wrong order."], "values": {"formation_energy_eV_per_atom": 0.103, "energy_above_hull_meV_per_atom": 108, "cohesive_energy_eV_per_atom": 5.97, "band_gap_eV": 0.0, "states_at_fermi_level_per_eV_per_atom": 1.51, "unenhanced_sommerfeld_coefficient_mJ_per_K2_per_mol_of_atoms": 3.56, "density_g_per_cm3": 9.0, "volume_Å3_per_atom": 18.63, "magnetic_order": "antiferromagnetic", "kind_of_order_is_decided_in_this_method": true, "net_moment_μB_per_formula_unit": 0.0, "formation_energy_with_spin_orbit_eV_per_atom": 0.1, "band_gap_with_spin_orbit_eV": 0.0, "states_at_fermi_level_with_spin_orbit_per_eV_per_atom": 1.51, "dimensions_of_bonding": 3, "is_polar": false, "nearest_neighbours_Å": {"Ti–Nb": 2.81, "Nb–Nb": 2.82, "Hf–Nb": 2.89}, "neighbours": {"Hf": "11 Nb (6 at 2.89 to 2.97 and 5 at 3.36 to 3.37 Å), 2 Hf at 2.97 Å and 1 Ti at 3.23 Å", "Ti": "9 Nb at 2.81 to 3.21 Å, 1 Hf at 3.23 Å and 4 Ti at 3.36 Å", "Nb1": "7 Nb (6 at 2.82 to 3.05 and 1 at 3.51 Å), 6 Hf (2 at 2.97 and 4 at 3.36 Å) and 1 Ti at 3.21 Å", "Nb2": "4 Ti (2 at 2.81 and 2 at 2.87 Å), 2 Hf at 2.90 Å and 8 Nb at 2.90 to 3.51 Å", "Nb3": "7 Nb (2 at 2.82, 1 at 3.19 and 4 at 3.36 Å), 4 Ti (2 at 2.88 and 2 at 2.89 Å) and 3 Hf (2 at 2.89 and 1 at 3.37 Å)"}, "lowest_mixture_of_other_formulas": [{"formula": "Nb", "share_of_atoms": 0.6}, {"formula": "HfTi2", "space_group": "P6/mmm", "share_of_atoms": 0.3, "formation_energy_eV_per_atom": -0.017, "structure_is_from": "OQMD"}, {"formula": "Hf", "share_of_atoms": 0.1}], "energy_above_that_mixture_meV_per_atom": 108}, "structure": {"cell": {"a": 4.706, "b": 16.507, "c": 4.798}, "sites": [["Hf", "4c", 0, 0.0532, 0.25], ["Ti", "4c", 0, 0.2486, 0.25], ["Nb", "4c", 0, 0.443, 0.25], ["Nb", "4c", 0, 0.6559, 0.25], ["Nb", "4c", 0, 0.8489, 0.25]], "relaxed_in": "r²SCAN", "before_relaxation": {"source": "a calculated one from the Alexandria database", "space_group": "Cmcm", "cell": {"a": 4.726, "b": 16.459, "c": 4.787}, "sites": [["Hf", "4c", 0, 0.0539, 0.25], ["Ti", "4c", 0, 0.249, 0.25], ["Nb", "4c", 0, 0.444, 0.25], ["Nb", "4c", 0, 0.6549, 0.25], ["Nb", "4c", 0, 0.8469, 0.25]]}}, "run_times": {"relaxation_and_ground_state": ["The learned potential PET-MAD, first guess at the structure, which DFT may not use (10 atoms): 17 s on 4 vCPUs (AMD EPYC).", "r²SCAN single point, 14 runs (10 atoms): from 25 s (192 k-points, light settings) to 80 s (192 k-points, spin-polarised, light settings) on 4 vCPUs (Intel Xeon), summing to 13 min.", "r²SCAN single point, 6 runs (spin-polarised): from 19 s (20 atoms, 96 k-points, light settings) to 55 s (10 atoms, 540 k-points) on 16 vCPUs, summing to 3.4 min.", "r²SCAN relaxation, 6 runs (10 atoms): from 12 s (216 k-points, 9 steps) to 2.9 min (540 k-points, spin-polarised, 4 steps) on 16 vCPUs, summing to 5.2 min.", "r²SCAN single point with band energies (10 atoms, 540 k-points, bands at 220 k-points, spin-polarised): 2.4 min on 16 vCPUs (Intel Xeon).", "r²SCAN single point with density of states (10 atoms, 100 k-points, 800-point k-mesh for the density of states, spin-polarised): 27 s on 16 vCPUs (AMD EPYC).", "r²SCAN+SOC single point with density of states (10 atoms, 100 k-points, 800-point k-mesh for the density of states): 2.9 min on 16 vCPUs (Intel Xeon).", "Together these used 4.7 vCPU-hours."]}}